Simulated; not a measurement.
{"formula": "K4AuBr2Cl", "space_group": "P2/m", "property": "Bader charges", "method": {"name": "r²SCAN+rVV10, with Bader's analysis of the density", "program": "our DFT code", "known_error": "In our tests on over 100 crystals, our DFT code's and VASP's mean charges of an element differed by 0.01 e in the median, and by about 0.3 e at most, in perchlorates, where our DFT code's match a calculation with all the electrons."}, "notes": ["A Bader charge is not an oxidation state: in a salt it's usually smaller, and in an alloy it also counts how the atoms share the space.", "Our own script averages the atoms' charges, and gives any maximum of the density on a bond between two like atoms of a non-metal or metalloid to those atoms.", "The values leave out spin–orbit coupling.", "The remaining notes are on the crystal's structure and ground state.", "In our tests on compounds of Rh, Ir, Pd, Pt or Au with oxygen or a halogen, the gap in r²SCAN+rVV10 was typically 30 to 50% narrower than HSE06's, which may itself be too wide.", "With spin–orbit coupling a gap in r²SCAN+rVV10 is usually too narrow, so it needn't be nearer the real one than the gap without."], "structure": {"cell": {"a": 7.923, "b": 4.563, "c": 7.964, "beta": 109.3}, "sites": [["K", "2m", 0.2427, 0, 0.7407], ["K", "2n", 0.2482, 0.5, 0.257], ["Au", "1a", 0, 0, 0], ["Br", "1e", 0.5, 0.5, 0], ["Br", "1g", 0.5, 0, 0.5], ["Cl", "1f", 0, 0.5, 0.5]], "relaxed_in": "r²SCAN+rVV10", "starting_structure": "a calculated one from the Alexandria database"}, "values": {"mean_charges_e": {"K": 0.83, "Au": -0.79, "Br": -0.83, "Cl": -0.86}, "mean_basin_volumes_Å3": {"K": 21.7, "Au": 49.5, "Br": 47.0, "Cl": 41.2}}, "ground_state": {"method": "r²SCAN+rVV10", "program": "our DFT code", "energy_above_hull_meV_per_atom": 43, "magnetic_order": "none"}, "run_times": {"this_property": ["Our DFT code, r²SCAN+rVV10 single point with Bader charges (8 atoms, 128 k-points): 38 s on 4 vCPUs (Intel Xeon)."]}}